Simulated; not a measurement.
{"formula": "Rh2GeSb", "space_group": "Pmn2_1", "property": "electric field gradients and quadrupole couplings", "method": {"name": "r²SCAN", "program": "dft", "known_error": "In our tests on 74 crystals, 83 quadrupole couplings of various elements lay typically 10% from the measured ones, and within 25% four times in five, though small ones can be far off."}, "notes": ["The gradients are for atoms at rest. Vzz is the tensor's principal value of largest size. A coupling is the size of eQVzz/h, for the isotope's tabulated quadrupole moment Q (Stone, IAEA, INDC(NDS)-0833, 2021). A site's number counts its element's sites in the structure's order.", "Spin–orbit coupling is left out, which can move the gradients at and beside Sb. In our tests it moved some heavy elements' by next to nothing, and Bi's in Bi₂Se₃ by over half."], "caution": "Some of these results are doubtful; see the notes after them.", "values": {"sites": {"Rh1": {"Vzz_1e21_V_per_m2": 3.39, "asymmetry": 0.74}, "Rh2": {"Vzz_1e21_V_per_m2": -3.18, "asymmetry": 0.96}, "Ge": {"Vzz_1e21_V_per_m2": 8.12, "asymmetry": 0.7, "isotope": "73Ge", "quadrupole_coupling_size_MHz": 38.5, "highest_NQR_line_MHz": 6.15}, "Sb": {"Vzz_1e21_V_per_m2": -12.7, "asymmetry": 0.69, "Vzz_axis": "towards a neighbouring Rh", "isotope": "121Sb", "quadrupole_coupling_size_MHz": 166, "highest_NQR_line_MHz": 46.4}}}, "structure": {"cell": {"a": 3.719, "b": 5.698, "c": 6.378}, "sites": [["Rh", "2a", 0, 0.238, 0], ["Rh", "2a", 0, 0.7558, 0.1015], ["Ge", "2a", 0, 0.0497, 0.3894], ["Sb", "2a", 0, 0.5626, 0.7203]], "relaxed_in": "r²SCAN", "starting_structure": "a calculated one from the Open Quantum Materials Database"}, "ground_state": {"method": "r²SCAN", "program": "dft", "energy_above_hull_meV_per_atom": 17, "magnetic_order": "none"}, "notes_on_the_results": {"notes": ["By Löwdin's projections, Sb's p orbital along the axis of Vzz holds 1.12 electrons, and the two across it 1.03 each on average. These counts move charge from anions to cations, so they compare only between sites with like neighbours, and to about 0.03 electron. In our tests an imbalance of under 0.2 electron followed the gradient poorly.", "At Rh1, Rh2 and Ge, a coarser mesh of k-points may change the gradient by up to a quarter, or by 0.04 × 10²¹ V/m² where it is small.", "Where the asymmetry is near 1, Vzz's sign and axis say little.", "The remaining notes are on the crystal's structure and ground state.", "The crystal lies 17 meV per atom above another structure of this formula, one built by analogy with a form of Rh₂GeP, in space group P2_1/c."]}, "run_times": {"this_property": ["r²SCAN single point with electric field gradients, 2 runs (8 atoms): 20 s (1,344 k-points) and 60 s (2,880 k-points) on 16 vCPUs.", "r²SCAN single point (8 atoms, 672 k-points): 47 s on 4 vCPUs (AMD EPYC).", "Together these used 24 vCPU-minutes."]}}